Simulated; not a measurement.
{"material": "amorphous Si₆₂Ge₂₉Ca₉ oxide", "family": "silicate glasses and oxynitrides", "design": {"base": "Si", "second": "Ca", "second_percent": 9, "third": "Ge", "third_percent": 29, "fourth": null, "fourth_percent": 0, "nitrogen": 0}, "nominal_atomic_percent": {"Ca": 3.09, "Ge": 9.97, "O": 65.64, "Si": 21.31}, "method": "One cell of this glass, which learned potentials quenched from the melt and DFT then relaxed. One cell's values scatter about the glass's. Springs kept the hot anions from pairing. So fast a quench leaves more disorder than a real glass has, and the composition may really crystallise or unmix. VASP then calculated the cells in r²SCAN+rVV10 at one k-point, without spin. A cell counts as relaxed if no force is over 0.15 eV/Å. A learned potential proposes how the ions follow a strain or a field, and directions in which it slides are pinned. That can leave one cell's modulus a fifth too high. The moduli are Voigt's averages, an upper bound. Neighbours are counted within 1.32 times the cation's usual distance to its three nearest anions, and their means are over the cations. The mean bond length averages each kind of bond's median. The formation energy is from the elements' crystals and molecules, whose runs had their own cutoff and k-meshes, with no correction. The electrons' responses are plain r²SCAN's. The spectrum is of independent electrons on a finer mesh, with the empty bands raised by HSE06's shift. Tauc's line is fitted where α is 30,000 to 200,000 per cm, and no gap is given where it ends well below the cells' lowest transitions. The index is at 633 nm, from ε∞ in a finite field, with that spectrum's dispersion.", "check_against_measurements": {"summary": "Against measurements on dense films and bulk glasses of oxides and oxynitrides, this method's mean error, and its root-mean-square error in a change, were: density 1% low and 5% (45 cases); Young's modulus 18% low and 21% (29 cases); index 1% high and 3% (34 cases); dielectric constant κ 3% low and 37% (76 cases); Tauc gap 13% low and 23% (31 cases, and 1 with no value). Over amorphous materials of all sorts, they were 1% high and 2% for 50 bond lengths, and 1% high and 13% for 53 coordination numbers. No formation energy or thermal conductivity was compared.", "properties": {"density": {"bar": "met", "least_change_taken_as_resolved": "12%"}, "Young's modulus": {"bar": "missed, with an error in a change of 21% (23% among films), against a bar of 11% and 64% for predicting no change", "least_change_taken_as_resolved": "26%"}, "refractive index": {"bar": "missed, with an error in a change of 4.1% among films, against a bar of 3.5% and 19% for predicting no change", "least_change_taken_as_resolved": "7%"}, "dielectric constant κ": {"bar": "missed, with an error in a change of 37% (45% among films), against a bar of 15% and 90% for predicting no change", "least_change_taken_as_resolved": "57%"}, "Tauc gap": {"bar": "missed, with an error in a change of 23%, against a bar of 9% and 39% for predicting no change", "least_change_taken_as_resolved": "26%"}, "mean bond length": {"bar": "missed, with an error in a change of 2.7% among films, against a bar of 2% and 22% for predicting no change", "least_change_taken_as_resolved": "4%"}, "mean coordination number": {"bar": "missed, with an error in a change of 13% (15% among films), against a bar of 10% and 69% for predicting no change", "least_change_taken_as_resolved": "17%"}}}, "atoms_in_the_cell": {"Ca": 3, "Ge": 10, "O": 65, "Si": 21}, "density_g_per_cm3": 2.985, "youngs_modulus_gpa": 60.852, "mean_coordination": 4.382, "mean_bond_length_angstrom": 1.793, "formation_energy_ev_per_atom": -2.614, "bulk_modulus_gpa": 37.299, "shear_modulus_gpa": 24.775, "failures": [], "structure_from_the_learned_potential": {"cubic_cell_side_angstrom": 11.192, "positions_angstrom": {"Ca": [[7.862, 0.098, 9.574], [8.901, 3.131, 7.502], [8.795, 7.105, 2.696]], "Ge": [[4.534, 5.443, 9.167], [0.862, 8.305, 0.772], [7.036, 10.499, 2.471], [9.003, 5.872, 9.068], [5.154, 6.73, 6.472], [9.169, 9.841, 0.969], [6.04, 1.506, 6.871], [8.094, 7.067, 6.048], [5.191, 2.09, 9.726], [9.965, 3.968, 2.528]], "O": [[6.045, 9.084, 9.609], [4.362, 9.385, 0.372], [5.141, 1.339, 5.392], [10.246, 6.494, 10.146], [5.555, 6.465, 8.163], [5.517, 0.288, 10.239], [6.067, 3.074, 3.29], [10.983, 3.912, 3.916], [6.516, 6.549, 5.426], [11.026, 2.813, 6.27], [4.177, 1.321, 3.137], [10.529, 4.713, 8.024], [7.078, 11.191, 7.263], [4.406, 7.187, 1.908], [4.052, 5.422, 6.067], [4.741, 6.057, 10.807], [9.384, 10.016, 7.881], [1.13, 2.88, 8.592], [8.343, 4.384, 3.074], [7.429, 3.333, 0.897], [1.65, 8.738, 2.274], [1.436, 8.912, 10.438], [8.505, 4.277, 9.714], [3.401, 10.214, 9.331], [6.626, 8.02, 0.752], [2.573, 3.493, 10.644], [7.06, 2.812, 6.588], [8.449, 9.402, 2.604], [1.786, 2.209, 4.353], [7.677, 11.05, 0.932], [7.678, 6.844, 9.82], [10.128, 5.404, 1.489], [1.098, 6.568, 0.587], [2.361, 2.345, 1.777], [0.138, 4.209, 10.763], [6.21, 5.36, 1.884], [9.762, 1.246, 8.305], [9.154, 1.911, 10.782], [0.655, 10.8, 8.896], [10.395, 11.094, 0.824], [6.809, 0.633, 3.527], [10.481, 1.282, 4.3], [4.795, 1.467, 8.097], [8.471, 5.994, 7.405], [1.978, 9.037, 7.617], [5.622, 9.475, 2.669], [7.563, 8.645, 6.665], [1.68, 4.408, 6.542], [8.517, 9.231, 10.574], [9.197, 7.066, 4.772], [10.327, 8.431, 1.169], [6.992, 2.23, 9.672], [1.921, 6.939, 6.222], [1.992, 11.166, 3.034], [10.289, 2.439, 1.799], [3.766, 4.537, 1.566], [8.879, 10.584, 5.328], [5.005, 3.808, 9.157], [4.225, 8.234, 6.332], [0.04, 11.093, 6.38], [4.676, 2.361, 0.25], [2.246, 9.212, 4.88], [2.927, 5.75, 8.465], [11.093, 9.923, 3.978], [0.602, 1.706, 10.893]], "Si": [[7.207, 8.234, 10.412], [1.464, 9.731, 3.553], [3.382, 3.149, 0.804], [4.791, 10.063, 10.142], [2.598, 8.412, 6.254], [10.421, 1.483, 0.501], [0.233, 2.546, 4.71], [1.107, 3.06, 10.178], [2.575, 1.463, 3.127], [10.615, 11.168, 7.897], [10.412, 10.996, 4.982], [6.949, 3.981, 2.307], [2.643, 5.632, 6.843], [8.002, 3.047, 10.621], [5.197, 8.514, 1.433], [11.035, 5.679, 0.103], [0.487, 3.802, 7.423], [8.197, 10.115, 6.733], [1.864, 9.725, 9.082], [5.569, 1.628, 3.875], [4.759, 5.757, 1.207]]}}, "structure_relaxed_by_dft": {"cubic_cell_side_angstrom": 11.126, "positions_angstrom": {"Ca": [[7.82, 0.073, 9.537], [8.775, 3.157, 7.436], [8.697, 7.041, 2.673]], "Ge": [[4.533, 5.466, 9.114], [0.867, 8.225, 0.772], [7.018, 10.47, 2.501], [9.005, 5.812, 8.997], [5.139, 6.708, 6.379], [9.13, 9.754, 0.992], [5.949, 1.473, 6.831], [8.068, 6.983, 5.994], [5.191, 2.108, 9.706], [9.901, 3.941, 2.505]], "O": [[6.016, 9.016, 9.566], [4.353, 9.359, 0.403], [5.017, 1.295, 5.367], [10.244, 6.472, 10.068], [5.536, 6.476, 8.078], [5.504, 0.295, 10.154], [5.965, 3.097, 3.289], [10.93, 3.911, 3.888], [6.494, 6.487, 5.32], [10.9, 2.815, 6.231], [4.133, 1.297, 3.092], [10.472, 4.72, 8.007], [6.95, 11.08, 7.238], [4.387, 7.167, 1.957], [4.04, 5.384, 5.988], [4.661, 6.157, 10.738], [9.291, 9.956, 7.838], [1.107, 2.84, 8.517], [8.281, 4.354, 3.075], [7.41, 3.253, 0.921], [1.662, 8.673, 2.262], [1.418, 8.829, 10.362], [8.509, 4.243, 9.709], [3.372, 10.17, 9.292], [6.609, 7.975, 0.783], [2.614, 3.427, 10.525], [7.004, 2.732, 6.443], [8.413, 9.351, 2.641], [1.76, 2.177, 4.357], [7.649, 10.984, 0.943], [7.661, 6.777, 9.76], [10.047, 5.37, 1.456], [1.139, 6.491, 0.606], [2.318, 2.387, 1.777], [0.173, 4.154, 10.714], [6.186, 5.33, 1.81], [9.663, 1.263, 8.232], [9.139, 1.848, 10.729], [0.623, 10.738, 8.839], [10.384, 10.986, 0.866], [6.786, 0.691, 3.534], [10.368, 1.283, 4.259], [4.71, 1.575, 8.068], [8.378, 5.882, 7.348], [1.977, 8.985, 7.565], [5.605, 9.442, 2.712], [7.498, 8.546, 6.629], [1.65, 4.384, 6.476], [8.492, 9.157, 10.52], [9.195, 6.996, 4.737], [10.268, 8.33, 1.188], [6.996, 2.202, 9.594], [1.917, 6.911, 6.145], [1.915, 11.122, 2.954], [10.274, 2.41, 1.8], [3.728, 4.548, 1.529], [8.769, 10.519, 5.293], [5.14, 3.88, 9.266], [4.217, 8.214, 6.234], [0.009, 11.022, 6.324], [4.678, 2.328, 0.307], [2.228, 9.221, 4.841], [2.919, 5.692, 8.39], [10.988, 9.851, 3.932], [0.649, 1.647, 10.826]], "Si": [[7.18, 8.161, 10.361], [1.43, 9.688, 3.51], [3.372, 3.141, 0.8], [4.768, 10.006, 10.089], [2.588, 8.389, 6.188], [10.407, 1.434, 0.516], [0.204, 2.535, 4.681], [1.128, 3.006, 10.104], [2.533, 1.465, 3.099], [10.52, 11.112, 7.84], [10.302, 10.926, 4.931], [6.891, 3.95, 2.295], [2.632, 5.597, 6.765], [7.998, 2.996, 10.577], [5.182, 8.488, 1.471], [10.995, 5.633, 0.1], [0.464, 3.785, 7.371], [8.093, 10.034, 6.698], [1.841, 9.672, 9.025], [5.499, 1.635, 3.87], [4.722, 5.768, 1.188]]}}, "run_times": ["melt and quench on the learned potential PET-MAD-S 1.6 (with VASP's single points, to correct its pressure), 6 runs (99 to 102 atoms): 7,404 to 17,343 s each on 4 vCPUs (AMD EPYC).", "r²SCAN+rVV10 relaxation in VASP, 6 runs (99 to 102 atoms): 667 to 1,685 s each on 16 vCPUs (AMD EPYC, Intel Xeon).", "r²SCAN response to a field in VASP, 4 runs (99 to 102 atoms): 1,419 to 3,426 s each on 16 vCPUs (AMD EPYC, Intel Xeon).", "r²SCAN+rVV10 force constants in VASP, 4 runs (99 to 102 atoms): 1,470 to 1,972 s each on 16 vCPUs (AMD EPYC).", "r²SCAN+rVV10 elastic constants in VASP, 6 runs (99 to 102 atoms): 1,557 to 3,550 s each on 16 vCPUs (AMD EPYC, Intel Xeon).", "HSE06 levels in VASP, 4 runs (99 to 102 atoms): 158 to 360 s each on 16 vCPUs (AMD EPYC).", "r²SCAN optical spectrum in VASP, 4 runs (99 to 102 atoms): 928 to 1,260 s each on 16 vCPUs (AMD EPYC).", "r²SCAN response to a field in VASP (again, by damped steps, as the Born charges had missed their sum rule) (99 atoms): 3,709 s on 16 vCPUs (AMD EPYC)."]}